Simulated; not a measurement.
{"formula": "TaVFe2Sb2", "space_group": "Pm", "property": "band gap", "method": {"name": "HSE06, without phonons or spin–orbit coupling", "program": "dft", "known_error": "In our tests on 44 magnetic insulators of 3d metals, HSE06 missed the measured gap, mostly an edge of absorption, by 0.7 eV on average, and was usually too wide."}, "notes": ["The least direct gap is taken within one spin.", "HSE06's band edges were sought on its k-mesh, at points where the ground state's bands lie at or near their edges, and where its own levels pointed to a narrower gap. So a place that symmetry doesn't fix is usually taken from those bands, and is only rough.", "HSE06 can open a false gap in a magnetic chalcogenide, pnictide or intermetallic compound of V, Cr, Fe, Co or Ni that is really a metal, or make a real gap far too wide: in one of our tests three times the measured one.", "Spin–orbit coupling, which is left out, may change this gap.", "Coordinates of k are in the reciprocal axes of the conventional cell.", "The remaining notes are on the crystal's structure and ground state.", "r²SCAN puts the magnetic metals Cr, Fe and Co too low in energy beside many of their compounds, so one that has been made can seem unstable, most of all where that element is among its competing phases.", "r²SCAN's large moments can open a gap in a chalcogenide or pnictide of Fe, Co or Ni that is really a metal, as FeSe is, though a real gap may also be over twice as wide.", "r²SCAN can choose the wrong magnetic order, or give one to a crystal that really has none."], "caution": "Some of these results are doubtful; see the notes after them.", "values": {"band_gap_eV": 0.32, "gap_type": "indirect", "valence_top_at": "zone-boundary point k = (0, 0, 0.5)", "conduction_bottom_at": "near k = (0.5, 0.3, −0.5)", "least_direct_gap_eV": 0.39, "least_direct_gap_at": "near k = (0.5, 0.3, −0.5)", "band_gap_with_spin_orbit_eV": null}, "structure": {"cell": {"a": 8.281, "b": 4.146, "c": 12.423, "beta": 109.47}, "sites": [["Ta", "1a", 0, 0, 0], ["Ta", "1a", 0.2502, 0, 0.4991], ["Ta", "1a", 0.5015, 0, 0.0007], ["Ta", "1b", 0.1247, 0.5, 0.7488], ["V", "1a", 0.7513, 0, 0.5008], ["V", "1b", 0.3756, 0.5, 0.2511], ["V", "1b", 0.6272, 0.5, 0.7511], ["V", "1b", 0.876, 0.5, 0.25], ["Fe", "1a", 0.0594, 0, 0.6228], ["Fe", "1a", 0.3145, 0, 0.1272], ["Fe", "1a", 0.5661, 0, 0.6255], ["Fe", "1a", 0.814, 0, 0.1279], ["Fe", "1b", 0.188, 0.5, 0.3728], ["Fe", "1b", 0.4405, 0.5, 0.8739], ["Fe", "1b", 0.687, 0.5, 0.3751], ["Fe", "1b", 0.9344, 0.5, 0.8739], ["Sb", "1a", 0.1259, 0, 0.2499], ["Sb", "1a", 0.3788, 0, 0.7491], ["Sb", "1a", 0.6264, 0, 0.2525], ["Sb", "1a", 0.872, 0, 0.7485], ["Sb", "1b", 0.2516, 0.5, 0.0018], ["Sb", "1b", 0.5037, 0.5, 0.5007], ["Sb", "1b", 0.7511, 0.5, 0.0015], ["Sb", "1b", 0.9964, 0.5, 0.497]], "relaxed_in": "r²SCAN", "starting_structure": "a calculated one from the Open Quantum Materials Database"}, "ground_state": {"method": "r²SCAN", "program": "dft", "energy_above_hull_meV_per_atom": 48, "band_gap_eV": 0.14, "band_gap_with_spin_orbit_eV": 0.15, "magnetic_order": "ferrimagnetic"}, "notes_on_the_results": {"notes": ["Both edges belong to the spin of the positive moments.", "The moments change markedly in HSE06: one on Fe is 1.88 μB, against 0.71 μB in r²SCAN.", "HSE06 with spin–orbit coupling isn't set up here for magnets. The change that the coupling makes in r²SCAN would leave a gap of 0.33 eV, but what it does to this partly filled shell there needn't hold in HSE06.", "The remaining notes are on the crystal's structure and ground state.", "The ground state's band edges weren't searched for again with spin–orbit coupling, so its gap with that may be too wide."]}, "run_times": {"this_property": ["HSE06 single point with band energies, 3 runs (24 atoms, 18 k-points, spin-polarised): from 4.4 min (bands at 8 k-points) to 5.6 min (bands at 14 k-points) on 16 vCPUs (AMD EPYC), summing to 14 min.", "HSE06 single point (24 atoms, 18 k-points, spin-polarised): 3.1 min on 16 vCPUs (AMD EPYC).", "Together these used 4.7 vCPU-hours."]}}